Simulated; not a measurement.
{"formula": "Sc2O2S", "space_group": "P6_3/mmc", "property": "point defect", "of": {"defect": "S on O's site"}, "method": {"name": "HSE06 supercell at one k-point, with the atoms held where r²SCAN left them after a search in PBEsol, and corrected for its size", "program": "VASP 6.6.1, with our DFT code for the band gap and the permittivities, and pydefect 0.10.1 for the correction", "known_error": "This sort of defect wasn't checked systematically, but donors' levels deeper than 0.1 eV were 0.3 eV from measured ones on average, and anion vacancies' 0.5 eV; it binds localised holes less deeply than our study in r²SCAN, by up to 2 eV in the widest gaps."}, "notes": ["Charges from +2 to −2 were calculated, in a supercell of 90 atoms whose images lie 10.6 Å apart. There, at one mean-value k-point, away from Γ, VASP relaxed 16 defect structures with PBEsol, and then, with r²SCAN, the best at each charge that the defect held. A relaxation stops, often at its first step in the second functional, once it is predicted to gain under 4 meV more in the first or 8 meV in the second, and that gain is counted. One that runs out of steps may have up to 50 meV left. The size correction (after Kumagai and Oba) uses a static permittivity of 15.2 to 19.6 by axis.", "An electron that might trap itself beside it wasn't sought. Only the nearest neighbours are listed, so longer bonds may be left out.", "The remaining notes are on the crystal's structure and ground state.", "The gap in r²SCAN is typically 20 to 30% too narrow, by our tests."], "caution": "Some of these results are doubtful; see the notes after them.", "values": {"host_band_gap_eV": 3.18, "stable_charges": [0], "transition_levels": []}, "structure": {"cell": {"a": 3.528, "c": 12.543}, "sites": [["Sc", "4f", "1/3", "2/3", 0.1065], ["O", "4f", "1/3", "2/3", 0.5652], ["S", "2b", 0, 0, 0.25]], "relaxed_in": "r²SCAN", "starting_structure": "a measured one from the Crystallography Open Database"}, "ground_state": {"method": "r²SCAN", "program": "our DFT code", "energy_above_hull_meV_per_atom": 0, "magnetic_order": "none"}, "notes_on_the_results": {"notes": ["VASP then ran HSE06 on three of the defect's structures and on the perfect cell, with the atoms held. Those are the states that were stable in r²SCAN or might become so, and the hybrid hasn't tested any other charge. The valence-band top is the perfect cell's highest level, moved by r²SCAN's step from its k-point to the true top, and the gap of 3.2 eV is HSE06's by our DFT code.", "The defect is neutral at every Fermi level, with no level found in the gap. No positive state was found to be stable in the gap (though the crossing (+1/0) lies only 0.04 eV inside the valence band). No negative state was found to be stable in the gap.", "Counting from the valence-band top, the study from r²SCAN's energies, in the same gap, has (+1/0) at 0.12 eV. That study's energy at a charge of +1 isn't plain r²SCAN's, whose self-interaction tends to spread a carrier. The trapped hole's energy is taken from its orbital, as calculated in the same structure without that carrier.", "At a charge of 0, it has 4 Sc at 2.35 to 2.41 Å and 3 O at 2.74 Å, where O had 4 Sc at 2.10 to 2.15 Å and 3 O at 2.61 Å.", "At a charge of +2, HSE06 leaves a force of 0.8 eV/Å, net of any in the perfect cell, on an atom of a localised state that misses being stable by 0.08 eV, so that state might gain up to some tenths of an eV by relaxing.", "HSE06 often makes so wide a gap too narrow, by a few tenths of an eV or, in the widest, by over 2 eV, so levels may lie further from one edge or both than is given, and one just inside the true gap may be missed."]}, "run_times": {"this_property": ["Our DFT code, r²SCAN single point (10 atoms, 98 k-points): 7 s on 4 vCPUs (AMD EPYC).", "Our DFT code, HSE06 single point with band energies (10 atoms, 98 k-points, bands at 1 k-point): 37 s on 16 vCPUs (AMD EPYC).", "Our DFT code, r²SCAN single point with band energies (10 atoms, 192 k-points, bands at 4 k-points): 7 s on 4 vCPUs (AMD EPYC).", "Our DFT code, r²SCAN DFPT Γ-point phonons, permittivity and Born charges with their ground state (10 atoms, 98 k-points, further k-points of its own for the field's response): 21 s on 16 vCPUs (AMD EPYC).", "pydefect, finite-size charge corrections, 21 runs: 2 to 6 s each on 4 vCPUs, summing to 55 s.", "Its runs, timed or not, include those on the perfect crystal, and the semilocal search for the defect's structures."]}}